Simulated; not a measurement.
{"material": "amorphous Hf₀.₆La₀.₄O₁.₈ on GaN", "family": "amorphous insulators on GaN and silicon carbide", "design": {"channel": "GaN", "host": "Hf", "guest": "La", "share": 0.4, "nitrogen": 0}, "what": "one periodic stack of amorphous Hf₀.₆La₀.₄O₁.₈ and GaN(0001), with two interfaces", "formula": "Ga120Hf21La14H18N120O72", "method": "Quenched from the melt with the learned potential PET-MAD, and partly relaxed in r²SCAN with the channel's inner planes held. The barriers use this stack's line-up, HSE06 edges for the channel, and dielectric-dependent PBE0 edges for the vibrating glass. The channel is two mirrored halves, whose backs are capped with hydrogen and face each other across a gap.", "check_against_measurements": {"summary": "Barriers for holes were compared with 18 photoemission values from three groups, mostly of simple oxides on GaN. A change of insulator within one group's values was 0.63 eV off, against 1.03 eV for predicting no change, but among the metal oxides alone it was hardly better than predicting no change. Barriers for electrons failed the same check (1.6 eV off, no better than no change), and oxynitrides, the interface's own dipole and the other properties are unchecked.", "properties": {"barrier for holes": {"bar": "missed, with an error in a change of 0.63 eV, where 0.5 was allowed and predicting no change gives 1.03", "least_change_taken_as_resolved": "0.65 eV"}}, "failed": {"barrier for electrons": "an error in a change of 1.63 eV, against a bar of 0.50 and 1.60 for predicting no change"}}, "known_limit": "Against 12 measured cases on GaN and SiC, ten of this method's conduction edges were within about 0.8 eV, as often high as low. MgO's was about 3 eV too low, and that of an oxide of Al and Ti 1.5 eV too high. So a change in the barrier for electrons between insulators was no better than predicting none.", "caveats": ["By our own rule, a cell is partly crystallised if its cations' strongest Bragg peak is over half a perfect crystal's. Glassy ones have 0.15 to 0.4 of it, and some lie between.", "The hybrid's gaps of these glasses can miss those of real films by about 2 eV either way. Silica's is 9.9 eV against a measured 8.9 (Afanas'ev and Stesmans, 2000), and MgO's barriers on GaN are 2.3 eV for holes and 0.1 for electrons, against a measured 1.2 and 2.8 (Supardan and colleagues, 2019)."], "against_photoemission": "This very pair wasn't compared. In the check's HfO₂ on GaN, the barrier for holes is 0.31 eV above the median of 2 series of measurements (whose values span 1.3 eV). This design may miss by another amount.", "quench_ps": 13.8, "partly_crystallised": false, "strongest_bragg_peak_of_the_cations": 0.389, "barriers_ev": {"electrons": 1.493, "holes": 1.185}, "r2scan_gap_at_one_k_point_ev": 2.377, "largest_force_left_ev_angstrom": 0.941, "structure_from_learned_potential": {"lattice_angstrom": [[9.567, 5.524, 0.0], [-9.567, 5.524, 0.0], [0.0, 0.0, 45.209]], "sites_fractional": [["Ga", 0.0023, 0.499, 0.6199], ["Ga", 0.1664, 0.8331, 0.6214], ["Ga", 0.0042, 1.0, 0.6212], ["Ga", 0.1687, 0.3337, 0.6206], ["Ga", 0.3341, 0.6668, 0.6221], ["Ga", 0.3357, 0.1635, 0.6115], ["Ga", 0.4998, 0.4984, 0.6222], ["Ga", 0.6728, 0.8317, 0.6217], ["Ga", 0.5055, 0.9978, 0.6222], ["Ga", 0.67, 0.3329, 0.6195], ["Ga", 0.836, 0.667, 0.6208], ["Ga", 0.8341, 0.1635, 0.6198], ["N", 0.1679, 0.667, 0.6066], ["N", 0.3389, 0.9978, 0.6061], ["N", 0.1692, 0.1668, 0.606], ["N", 0.3362, 0.5007, 0.607], ["N", 0.5038, 0.8306, 0.6075], ["N", 0.5024, 0.3332, 0.606], ["N", 0.6665, 0.6633, 0.607], ["N", 0.8372, 0.9989, 0.6063], ["N", 0.6667, 0.1651, 0.6062], ["N", 0.8362, 0.5009, 0.6062], ["N", 0.0009, 0.8329, 0.6062], ["N", 0.0012, 0.3304, 0.606], ["Ga", 0.1671, 0.6666, 0.5635], ["Ga", 0.3342, 0.9971, 0.5624], ["Ga", 0.1646, 0.1666, 0.5622], ["Ga", 0.3341, 0.5008, 0.5637], ["Ga", 0.5006, 0.8324, 0.564], ["Ga", 0.5024, 0.3359, 0.5622], ["Ga", 0.6667, 0.6667, 0.5637], ["Ga", 0.8334, 0.9995, 0.5633], ["Ga", 0.6663, 0.1659, 0.5632], ["Ga", 0.8344, 0.501, 0.5631], ["Ga", 0.0, 0.8331, 0.5634], ["Ga", 0.9999, 0.3329, 0.5631], ["N", 0.0, 0.5, 0.549], ["N", 0.1667, 0.8333, 0.549], ["N", 0.0, 0.0, 0.549], ["N", 0.1667, 0.3333, 0.549], ["N", 0.3333, 0.6667, 0.549], ["N", 0.3333, 0.1667, 0.549], ["N", 0.5, 0.5, 0.549], ["N", 0.6667, 0.8333, 0.549], ["N", 0.5, 0.0, 0.549], ["N", 0.6667, 0.3333, 0.549], ["N", 0.8333, 0.6667, 0.549], ["N", 0.8333, 0.1667, 0.549], ["Ga", 0.0, 0.5, 0.5057], ["Ga", 0.1667, 0.8333, 0.5057], ["Ga", 0.0, 0.0, 0.5057], ["Ga", 0.1667, 0.3333, 0.5057], ["Ga", 0.3333, 0.6667, 0.5057], ["Ga", 0.3333, 0.1667, 0.5057], ["Ga", 0.5, 0.5, 0.5057], ["Ga", 0.6667, 0.8333, 0.5057], ["Ga", 0.5, 0.0, 0.5057], ["Ga", 0.6667, 0.3333, 0.5057], ["Ga", 0.8333, 0.6667, 0.5057], ["Ga", 0.8333, 0.1667, 0.5057], ["N", 0.1667, 0.6667, 0.4916], ["N", 0.3333, 1.0, 0.4916], ["N", 0.1667, 0.1667, 0.4916], ["N", 0.3333, 0.5, 0.4916], ["N", 0.5, 0.8333, 0.4916], ["N", 0.5, 0.3333, 0.4916], ["N", 0.6667, 0.6667, 0.4916], ["N", 0.8333, 1.0, 0.4916], ["N", 0.6667, 0.1667, 0.4916], ["N", 0.8333, 0.5, 0.4916], ["N", 0.0, 0.8333, 0.4916], ["N", 1.0, 0.3333, 0.4916], ["Ga", 0.1667, 0.6667, 0.4483], ["Ga", 0.3333, 1.0, 0.4483], ["Ga", 0.1667, 0.1667, 0.4483], ["Ga", 0.3333, 0.5, 0.4483], ["Ga", 0.5, 0.8333, 0.4483], ["Ga", 0.5, 0.3333, 0.4483], ["Ga", 0.6667, 0.6667, 0.4483], ["Ga", 0.8333, 1.0, 0.4483], ["Ga", 0.6667, 0.1667, 0.4483], ["Ga", 0.8333, 0.5, 0.4483], ["Ga", 0.0, 0.8333, 0.4483], ["Ga", 1.0, 0.3333, 0.4483], ["N", 0.0, 0.5, 0.4341], ["N", 0.1667, 0.8333, 0.4341], ["N", 0.0, 0.0, 0.4341], ["N", 0.1667, 0.3333, 0.4341], ["N", 0.3333, 0.6667, 0.4341], ["N", 0.3333, 0.1667, 0.4341], ["N", 0.5, 0.5, 0.4341], ["N", 0.6667, 0.8333, 0.4341], ["N", 0.5, 0.0, 0.4341], ["N", 0.6667, 0.3333, 0.4341], ["N", 0.8333, 0.6667, 0.4341], ["N", 0.8333, 0.1667, 0.4341], ["Ga", 0.0, 0.5, 0.3908], ["Ga", 0.1667, 0.8333, 0.3908], ["Ga", 0.0, 0.0, 0.3908], ["Ga", 0.1667, 0.3333, 0.3908], ["Ga", 0.3333, 0.6667, 0.3908], ["Ga", 0.3333, 0.1667, 0.3908], ["Ga", 0.5, 0.5, 0.3908], ["Ga", 0.6667, 0.8333, 0.3908], ["Ga", 0.5, 0.0, 0.3908], ["Ga", 0.6667, 0.3333, 0.3908], ["Ga", 0.8333, 0.6667, 0.3908], ["Ga", 0.8333, 0.1667, 0.3908], ["N", 0.1667, 0.6667, 0.3767], ["N", 0.3333, 1.0, 0.3767], ["N", 0.1667, 0.1667, 0.3767], ["N", 0.3333, 0.5, 0.3767], ["N", 0.5, 0.8333, 0.3767], ["N", 0.5, 0.3333, 0.3767], ["N", 0.6667, 0.6667, 0.3767], ["N", 0.8333, 1.0, 0.3767], ["N", 0.6667, 0.1667, 0.3767], ["N", 0.8333, 0.5, 0.3767], ["N", 0.0, 0.8333, 0.3767], ["N", 1.0, 0.3333, 0.3767], ["H", 0.3333, 1.0, 0.3541], ["H", 0.1667, 0.1667, 0.3541], ["H", 0.3333, 0.5, 0.3541], ["H", 0.5, 0.8333, 0.3541], ["H", 0.6667, 0.6667, 0.3541], ["H", 0.6667, 0.1667, 0.3541], ["H", 0.8333, 0.5, 0.3541], ["H", 0.0, 0.8333, 0.3541], ["H", 1.0, 0.3333, 0.3541], ["Ga", 1.0, 0.4987, 0.0002], ["Ga", 0.1581, 0.8268, 0.0017], ["Ga", 0.9971, 0.9921, 0.9985], ["Ga", 0.1605, 0.3288, 0.0012], ["Ga", 0.3277, 0.6607, 0.9996], ["Ga", 0.3322, 0.1608, 0.0016], ["Ga", 0.4906, 0.4907, 0.0027], ["Ga", 0.66, 0.8283, 0.9982], ["Ga", 0.4983, 0.0003, 0.9994], ["Ga", 0.6667, 0.3327, 0.0008], ["Ga", 0.8255, 0.6611, 0.0011], ["Ga", 0.8298, 0.1707, 0.9994], ["N", 0.1639, 0.6635, 0.0147], ["N", 0.3282, 0.9933, 0.0144], ["N", 0.1631, 0.1613, 0.0132], ["N", 0.3258, 0.4957, 0.0152], ["N", 0.4949, 0.8307, 0.0128], ["N", 0.4986, 0.3274, 0.0153], ["N", 0.6586, 0.6621, 0.0142], ["N", 0.8308, 0.9992, 0.0117], ["N", 0.6627, 0.1646, 0.0146], ["N", 0.8329, 0.4978, 0.0143], ["N", 0.9926, 0.8283, 0.0151], ["N", 0.997, 0.3314, 0.0148], ["Ga", 0.1665, 0.666, 0.0576], ["Ga", 0.3332, 0.999, 0.0576], ["Ga", 0.1658, 0.1656, 0.0572], ["Ga", 0.3322, 0.4999, 0.058], ["Ga", 0.4995, 0.833, 0.0567], ["Ga", 0.5004, 0.3325, 0.0581], ["Ga", 0.666, 0.6669, 0.0575], ["Ga", 0.8331, 1.0, 0.0562], ["Ga", 0.6663, 0.1663, 0.0575], ["Ga", 0.8337, 0.4998, 0.0576], ["Ga", 0.9991, 0.8331, 0.0578], ["Ga", 0.9994, 0.3331, 0.0577], ["N", 0.0, 0.5, 0.0716], ["N", 0.1667, 0.8333, 0.0716], ["N", 0.0, 0.0, 0.0716], ["N", 0.1667, 0.3333, 0.0716], ["N", 0.3333, 0.6667, 0.0716], ["N", 0.3333, 0.1667, 0.0716], ["N", 0.5, 0.5, 0.0716], ["N", 0.6667, 0.8333, 0.0716], ["N", 0.5, 0.0, 0.0716], ["N", 0.6667, 0.3333, 0.0716], ["N", 0.8333, 0.6667, 0.0716], ["N", 0.8333, 0.1667, 0.0716], ["Ga", 0.0, 0.5, 0.1149], ["Ga", 0.1667, 0.8333, 0.1149], ["Ga", 0.0, 0.0, 0.1149], ["Ga", 0.1667, 0.3333, 0.1149], ["Ga", 0.3333, 0.6667, 0.1149], ["Ga", 0.3333, 0.1667, 0.1149], ["Ga", 0.5, 0.5, 0.1149], ["Ga", 0.6667, 0.8333, 0.1149], ["Ga", 0.5, 0.0, 0.1149], ["Ga", 0.6667, 0.3333, 0.1149], ["Ga", 0.8333, 0.6667, 0.1149], ["Ga", 0.8333, 0.1667, 0.1149], ["N", 0.1667, 0.6667, 0.1291], ["N", 0.3333, 1.0, 0.1291], ["N", 0.1667, 0.1667, 0.1291], ["N", 0.3333, 0.5, 0.1291], ["N", 0.5, 0.8333, 0.1291], ["N", 0.5, 0.3333, 0.1291], ["N", 0.6667, 0.6667, 0.1291], ["N", 0.8333, 1.0, 0.1291], ["N", 0.6667, 0.1667, 0.1291], ["N", 0.8333, 0.5, 0.1291], ["N", 0.0, 0.8333, 0.1291], ["N", 1.0, 0.3333, 0.1291], ["Ga", 0.1667, 0.6667, 0.1723], ["Ga", 0.3333, 1.0, 0.1723], ["Ga", 0.1667, 0.1667, 0.1723], ["Ga", 0.3333, 0.5, 0.1723], ["Ga", 0.5, 0.8333, 0.1723], ["Ga", 0.5, 0.3333, 0.1723], ["Ga", 0.6667, 0.6667, 0.1723], ["Ga", 0.8333, 1.0, 0.1723], ["Ga", 0.6667, 0.1667, 0.1723], ["Ga", 0.8333, 0.5, 0.1723], ["Ga", 0.0, 0.8333, 0.1723], ["Ga", 1.0, 0.3333, 0.1723], ["N", 0.0, 0.5, 0.1865], ["N", 0.1667, 0.8333, 0.1865], ["N", 0.0, 0.0, 0.1865], ["N", 0.1667, 0.3333, 0.1865], ["N", 0.3333, 0.6667, 0.1865], ["N", 0.3333, 0.1667, 0.1865], ["N", 0.5, 0.5, 0.1865], ["N", 0.6667, 0.8333, 0.1865], ["N", 0.5, 0.0, 0.1865], ["N", 0.6667, 0.3333, 0.1865], ["N", 0.8333, 0.6667, 0.1865], ["N", 0.8333, 0.1667, 0.1865], ["Ga", 0.0, 0.5, 0.2298], ["Ga", 0.1667, 0.8333, 0.2298], ["Ga", 0.0, 0.0, 0.2298], ["Ga", 0.1667, 0.3333, 0.2298], ["Ga", 0.3333, 0.6667, 0.2298], ["Ga", 0.3333, 0.1667, 0.2298], ["Ga", 0.5, 0.5, 0.2298], ["Ga", 0.6667, 0.8333, 0.2298], ["Ga", 0.5, 0.0, 0.2298], ["Ga", 0.6667, 0.3333, 0.2298], ["Ga", 0.8333, 0.6667, 0.2298], ["Ga", 0.8333, 0.1667, 0.2298], ["N", 0.1667, 0.6667, 0.2439], ["N", 0.3333, 1.0, 0.2439], ["N", 0.1667, 0.1667, 0.2439], ["N", 0.3333, 0.5, 0.2439], ["N", 0.5, 0.8333, 0.2439], ["N", 0.5, 0.3333, 0.2439], ["N", 0.6667, 0.6667, 0.2439], ["N", 0.8333, 1.0, 0.2439], ["N", 0.6667, 0.1667, 0.2439], ["N", 0.8333, 0.5, 0.2439], ["N", 0.0, 0.8333, 0.2439], ["N", 1.0, 0.3333, 0.2439], ["H", 0.3333, 1.0, 0.2665], ["H", 0.1667, 0.1667, 0.2665], ["H", 0.3333, 0.5, 0.2665], ["H", 0.5, 0.8333, 0.2665], ["H", 0.6667, 0.6667, 0.2665], ["H", 0.6667, 0.1667, 0.2665], ["H", 0.8333, 0.5, 0.2665], ["H", 0.0, 0.8333, 0.2665], ["H", 1.0, 0.3333, 0.2665], ["O", 0.6525, 0.8228, 0.9575], ["O", 0.623, 0.7362, 0.8211], ["Hf", 0.38, 0.3711, 0.8726], ["O", 0.0442, 0.4121, 0.7726], ["O", 0.1116, 0.8386, 0.9002], ["O", 0.3111, 0.658, 0.6625], ["La", 0.4841, 0.1795, 0.8164], ["O", 0.2058, 0.6254, 0.898], ["La", 0.3115, 0.8327, 0.9311], ["O", 0.2993, 0.6406, 0.9588], ["O", 0.4547, 0.4269, 0.826], ["O", 0.0443, 0.0207, 0.8583], ["O", 0.9103, 0.3905, 0.837], ["La", 0.3163, 0.8606, 0.6948], ["O", 0.1963, 0.8228, 0.7675], ["O", 0.5223, 0.8388, 0.7156], ["O", 0.1864, 0.8647, 0.6603], ["O", 0.4892, 0.8366, 0.8935], ["O", 0.1678, 0.6339, 0.7158], ["O", 0.2202, 0.1889, 0.8993], ["O", 0.4538, 0.4536, 0.9634], ["O", 0.7675, 0.2119, 0.7772], ["O", 0.8043, 0.6351, 0.8408], ["La", 0.4965, 0.6323, 0.7318], ["Hf", 0.6445, 0.5668, 0.8125], ["O", 0.7102, 0.8479, 0.6626], ["O", 0.6757, 0.6374, 0.7705], ["O", 0.3593, 0.7207, 0.8347], ["O", 0.4001, 0.0453, 0.903], ["O", 0.924, 0.577, 0.7649], ["La", 0.8283, 0.0194, 0.9337], ["O", 0.3516, 0.0768, 0.726], ["O", 0.5273, 0.5944, 0.8775], ["Hf", 0.2223, 0.0084, 0.8729], ["O", 0.2473, 0.0824, 0.792], ["O", 0.3431, 0.1621, 0.9598], ["O", 0.7641, 0.0288, 0.8834], ["La", 0.2934, 0.2607, 0.6956], ["O", 0.6871, 0.3517, 0.6602], ["Hf", 0.8424, 0.371, 0.9307], ["La", 0.9516, 0.1863, 0.7453], ["O", 0.9985, 0.4716, 0.6605], ["O", 0.7065, 0.1525, 0.7137], ["O", 0.6513, 0.1021, 0.8385], ["La", 0.5956, 0.2465, 0.741], ["O", 0.4494, 0.9748, 0.7932], ["Hf", 0.3717, 0.6468, 0.8735], ["La", 0.9489, 0.2145, 0.8557], ["Hf", 0.5696, 0.0345, 0.8779], ["O", 0.3308, 0.6349, 0.7682], ["La", 0.7805, 0.8299, 0.8606], ["O", 0.2944, 0.4554, 0.7141], ["O", 0.7409, 0.6773, 0.7147], ["O", 0.1817, 0.34, 0.661], ["Hf", 0.1715, 0.4909, 0.6858], ["O", 0.8096, 0.6521, 0.9605], ["O", 0.8865, 0.5523, 0.9099], ["O", 0.5057, 0.471, 0.6623], ["O", 0.8281, 0.6724, 0.662], ["Hf", 0.5141, 0.1923, 0.9341], ["O", 0.8083, 0.1543, 0.6603], ["O", 0.3217, 0.4652, 0.9129], ["O", 0.9847, 0.3407, 0.9075], ["O", 0.1303, 0.8068, 0.9613], ["O", 0.3614, 0.1973, 0.8543], ["Hf", 0.8679, 0.7148, 0.7521], ["O", 0.8321, 0.9765, 0.7132], ["Hf", 0.1779, 0.9967, 0.7512], ["O", 0.7718, 0.4238, 0.7134], ["O", 0.6772, 0.3954, 0.7965], ["Hf", 0.9685, 0.7865, 0.9352], ["Hf", 0.2969, 0.292, 0.9374], ["O", 0.6763, 0.3384, 0.959], ["La", 0.9899, 0.6169, 0.8632], ["O", 0.0221, 0.0073, 0.6615], ["Hf", 0.888, 0.8595, 0.6872], ["Hf", 0.2675, 0.8286, 0.8138], ["La", 0.2504, 0.4685, 0.8064], ["Hf", 0.8729, 0.4057, 0.7944], ["O", 0.9712, 0.8937, 0.7773], ["O", 0.991, 0.9632, 0.9571], ["O", 0.116, 0.6215, 0.8092], ["La", 0.6048, 0.6127, 0.9305], ["O", 0.1259, 0.8656, 0.8359], ["O", 0.9959, 0.3383, 0.7092], ["O", 0.5158, 0.9801, 0.6626], ["O", 0.1502, 0.3179, 0.959], ["O", 0.2442, 0.4346, 0.8579], ["Hf", 0.1421, 0.6218, 0.759], ["Hf", 0.0581, 0.0296, 0.8137], ["O", 0.5165, 0.3896, 0.718], ["O", 0.493, 0.0239, 0.9587], ["Hf", 0.1596, 0.4795, 0.932], ["O", 0.0074, 0.4857, 0.9589], ["O", 0.8251, 0.8059, 0.91], ["La", 0.6363, 0.944, 0.8009], ["O", 0.1407, 0.1485, 0.7365], ["O", 0.8263, 0.1958, 0.9591], ["O", 0.4867, 0.3486, 0.9117], ["O", 0.0991, 0.2255, 0.8108], ["Hf", 0.834, 0.3208, 0.6849], ["O", 0.8551, 0.0056, 0.8208], ["Hf", 0.6714, 0.9787, 0.6887], ["O", 0.0167, 0.8485, 0.7215], ["O", 0.6731, 0.2107, 0.9058], ["O", 0.3764, 0.9686, 0.8511], ["Hf", 0.6728, 0.5017, 0.6866]]}, "structure_after_r2scan": {"lattice_angstrom": [[9.567, 5.524, 0.0], [-9.567, 5.524, 0.0], [0.0, 0.0, 45.209]], "sites_fractional": [["Ga", 0.0049, 0.5024, 0.62], ["Ga", 0.1683, 0.8358, 0.6212], ["Ga", 0.0065, 0.0036, 0.621], ["Ga", 0.1717, 0.3381, 0.621], ["Ga", 0.3366, 0.6708, 0.6219], ["Ga", 0.3374, 0.1658, 0.612], ["Ga", 0.5028, 0.5015, 0.6225], ["Ga", 0.675, 0.8347, 0.6216], ["Ga", 0.5079, 0.0015, 0.6218], ["Ga", 0.6729, 0.3362, 0.6198], ["Ga", 0.8384, 0.6701, 0.6208], ["Ga", 0.837, 0.1674, 0.6197], ["N", 0.17, 0.6699, 0.6064], ["N", 0.3409, 0.0003, 0.6058], ["N", 0.1718, 0.1708, 0.6061], ["N", 0.3393, 0.5044, 0.607], ["N", 0.5066, 0.8344, 0.6074], ["N", 0.5046, 0.3355, 0.6063], ["N", 0.6689, 0.6663, 0.607], ["N", 0.8391, 0.0021, 0.6063], ["N", 0.6696, 0.1688, 0.606], ["N", 0.8387, 0.504, 0.6062], ["N", 0.0029, 0.8362, 0.6061], ["N", 0.0042, 0.3341, 0.6061], ["Ga", 0.1672, 0.6669, 0.5636], ["Ga", 0.3344, 0.9975, 0.5624], ["Ga", 0.1649, 0.1672, 0.5624], ["Ga", 0.3345, 0.5013, 0.5639], ["Ga", 0.501, 0.8329, 0.564], ["Ga", 0.5027, 0.3362, 0.5625], ["Ga", 0.667, 0.667, 0.5638], ["Ga", 0.8336, 0.9999, 0.5634], ["Ga", 0.6666, 0.1665, 0.5633], ["Ga", 0.8348, 0.5014, 0.5633], ["Ga", 0.0, 0.8333, 0.5634], ["Ga", 0.0003, 0.3334, 0.5633], ["N", 0.0, 0.5, 0.549], ["N", 0.1667, 0.8333, 0.549], ["N", 0.0, 0.0, 0.549], ["N", 0.1667, 0.3333, 0.549], ["N", 0.3333, 0.6667, 0.549], ["N", 0.3333, 0.1667, 0.549], ["N", 0.5, 0.5, 0.549], ["N", 0.6667, 0.8333, 0.549], ["N", 0.5, 0.0, 0.549], ["N", 0.6667, 0.3333, 0.549], ["N", 0.8333, 0.6667, 0.549], ["N", 0.8333, 0.1667, 0.549], ["Ga", 0.0, 0.5, 0.5057], ["Ga", 0.1667, 0.8333, 0.5057], ["Ga", 0.0, 0.0, 0.5057], ["Ga", 0.1667, 0.3333, 0.5057], ["Ga", 0.3333, 0.6667, 0.5057], ["Ga", 0.3333, 0.1667, 0.5057], ["Ga", 0.5, 0.5, 0.5057], ["Ga", 0.6667, 0.8333, 0.5057], ["Ga", 0.5, 0.0, 0.5057], ["Ga", 0.6667, 0.3333, 0.5057], ["Ga", 0.8333, 0.6667, 0.5057], ["Ga", 0.8333, 0.1667, 0.5057], ["N", 0.1667, 0.6667, 0.4916], ["N", 0.3333, 1.0, 0.4916], ["N", 0.1667, 0.1667, 0.4916], ["N", 0.3333, 0.5, 0.4916], ["N", 0.5, 0.8333, 0.4916], ["N", 0.5, 0.3333, 0.4916], ["N", 0.6667, 0.6667, 0.4916], ["N", 0.8333, 1.0, 0.4916], ["N", 0.6667, 0.1667, 0.4916], ["N", 0.8333, 0.5, 0.4916], ["N", 0.0, 0.8333, 0.4916], ["N", 1.0, 0.3333, 0.4916], ["Ga", 0.1667, 0.6667, 0.4483], ["Ga", 0.3333, 1.0, 0.4483], ["Ga", 0.1667, 0.1667, 0.4483], ["Ga", 0.3333, 0.5, 0.4483], ["Ga", 0.5, 0.8333, 0.4483], ["Ga", 0.5, 0.3333, 0.4483], ["Ga", 0.6667, 0.6667, 0.4483], ["Ga", 0.8333, 1.0, 0.4483], ["Ga", 0.6667, 0.1667, 0.4483], ["Ga", 0.8333, 0.5, 0.4483], ["Ga", 0.0, 0.8333, 0.4483], ["Ga", 1.0, 0.3333, 0.4483], ["N", 0.0, 0.5, 0.4341], ["N", 0.1667, 0.8333, 0.4341], ["N", 0.0, 0.0, 0.4341], ["N", 0.1667, 0.3333, 0.4341], ["N", 0.3333, 0.6667, 0.4341], ["N", 0.3333, 0.1667, 0.4341], ["N", 0.5, 0.5, 0.4341], ["N", 0.6667, 0.8333, 0.4341], ["N", 0.5, 0.0, 0.4341], ["N", 0.6667, 0.3333, 0.4341], ["N", 0.8333, 0.6667, 0.4341], ["N", 0.8333, 0.1667, 0.4341], ["Ga", 0.0, 0.5, 0.3908], ["Ga", 0.1667, 0.8333, 0.3908], ["Ga", 0.0, 0.0, 0.3908], ["Ga", 0.1667, 0.3333, 0.3908], ["Ga", 0.3333, 0.6667, 0.3908], ["Ga", 0.3333, 0.1667, 0.3908], ["Ga", 0.5, 0.5, 0.3908], ["Ga", 0.6667, 0.8333, 0.3908], ["Ga", 0.5, 0.0, 0.3908], ["Ga", 0.6667, 0.3333, 0.3908], ["Ga", 0.8333, 0.6667, 0.3908], ["Ga", 0.8333, 0.1667, 0.3908], ["N", 0.1667, 0.6667, 0.3767], ["N", 0.3333, 1.0, 0.3767], ["N", 0.1667, 0.1667, 0.3767], ["N", 0.3333, 0.5, 0.3767], ["N", 0.5, 0.8333, 0.3767], ["N", 0.5, 0.3333, 0.3767], ["N", 0.6667, 0.6667, 0.3767], ["N", 0.8333, 1.0, 0.3767], ["N", 0.6667, 0.1667, 0.3767], ["N", 0.8333, 0.5, 0.3767], ["N", 0.0, 0.8333, 0.3767], ["N", 1.0, 0.3333, 0.3767], ["H", 0.3333, 1.0, 0.3541], ["H", 0.1667, 0.1667, 0.3541], ["H", 0.3333, 0.5, 0.3541], ["H", 0.5, 0.8333, 0.3541], ["H", 0.6667, 0.6667, 0.3541], ["H", 0.6667, 0.1667, 0.3541], ["H", 0.8333, 0.5, 0.3541], ["H", 0.0, 0.8333, 0.3541], ["H", 1.0, 0.3333, 0.3541], ["Ga", 0.0011, 0.5027, 0.9984], ["Ga", 0.1617, 0.837, 0.0022], ["Ga", 0.9946, 0.0035, 0.0002], ["Ga", 0.1631, 0.3346, 0.0007], ["Ga", 0.328, 0.6634, 0.9986], ["Ga", 0.334, 0.1656, 0.0026], ["Ga", 0.4912, 0.4948, 0.9999], ["Ga", 0.659, 0.8252, 0.9988], ["Ga", 0.5001, 0.0036, 0.9998], ["Ga", 0.6665, 0.3375, 0.0003], ["Ga", 0.8351, 0.6711, 0.0006], ["Ga", 0.8313, 0.1742, 0.9986], ["N", 0.1639, 0.6685, 0.0137], ["N", 0.3331, 0.9995, 0.0152], ["N", 0.1656, 0.1683, 0.0139], ["N", 0.3289, 0.5006, 0.0145], ["N", 0.4946, 0.8322, 0.0128], ["N", 0.5, 0.3337, 0.0151], ["N", 0.6624, 0.6613, 0.0139], ["N", 0.8254, 0.0015, 0.0129], ["N", 0.6648, 0.1703, 0.0142], ["N", 0.8353, 0.5027, 0.0134], ["N", 0.9962, 0.8385, 0.0156], ["N", 0.9984, 0.3362, 0.0141], ["Ga", 0.1663, 0.6662, 0.057], ["Ga", 0.3339, 0.9998, 0.0579], ["Ga", 0.1662, 0.1668, 0.0574], ["Ga", 0.333, 0.5004, 0.0574], ["Ga", 0.499, 0.833, 0.0566], ["Ga", 0.5008, 0.3341, 0.0578], ["Ga", 0.6661, 0.6659, 0.057], ["Ga", 0.8317, 0.0002, 0.0565], ["Ga", 0.6666, 0.1671, 0.0572], ["Ga", 0.8341, 0.5004, 0.057], ["Ga", 0.9992, 0.8341, 0.058], ["Ga", 0.9995, 0.3337, 0.0571], ["N", 0.0, 0.5, 0.0716], ["N", 0.1667, 0.8333, 0.0716], ["N", 0.0, 0.0, 0.0716], ["N", 0.1667, 0.3333, 0.0716], ["N", 0.3333, 0.6667, 0.0716], ["N", 0.3333, 0.1667, 0.0716], ["N", 0.5, 0.5, 0.0716], ["N", 0.6667, 0.8333, 0.0716], ["N", 0.5, 0.0, 0.0716], ["N", 0.6667, 0.3333, 0.0716], ["N", 0.8333, 0.6667, 0.0716], ["N", 0.8333, 0.1667, 0.0716], ["Ga", 0.0, 0.5, 0.1149], ["Ga", 0.1667, 0.8333, 0.1149], ["Ga", 0.0, 0.0, 0.1149], ["Ga", 0.1667, 0.3333, 0.1149], ["Ga", 0.3333, 0.6667, 0.1149], ["Ga", 0.3333, 0.1667, 0.1149], ["Ga", 0.5, 0.5, 0.1149], ["Ga", 0.6667, 0.8333, 0.1149], ["Ga", 0.5, 0.0, 0.1149], ["Ga", 0.6667, 0.3333, 0.1149], ["Ga", 0.8333, 0.6667, 0.1149], ["Ga", 0.8333, 0.1667, 0.1149], ["N", 0.1667, 0.6667, 0.1291], ["N", 0.3333, 1.0, 0.1291], ["N", 0.1667, 0.1667, 0.1291], ["N", 0.3333, 0.5, 0.1291], ["N", 0.5, 0.8333, 0.1291], ["N", 0.5, 0.3333, 0.1291], ["N", 0.6667, 0.6667, 0.1291], ["N", 0.8333, 1.0, 0.1291], ["N", 0.6667, 0.1667, 0.1291], ["N", 0.8333, 0.5, 0.1291], ["N", 0.0, 0.8333, 0.1291], ["N", 1.0, 0.3333, 0.1291], ["Ga", 0.1667, 0.6667, 0.1723], ["Ga", 0.3333, 1.0, 0.1723], ["Ga", 0.1667, 0.1667, 0.1723], ["Ga", 0.3333, 0.5, 0.1723], ["Ga", 0.5, 0.8333, 0.1723], ["Ga", 0.5, 0.3333, 0.1723], ["Ga", 0.6667, 0.6667, 0.1723], ["Ga", 0.8333, 1.0, 0.1723], ["Ga", 0.6667, 0.1667, 0.1723], ["Ga", 0.8333, 0.5, 0.1723], ["Ga", 0.0, 0.8333, 0.1723], ["Ga", 1.0, 0.3333, 0.1723], ["N", 0.0, 0.5, 0.1865], ["N", 0.1667, 0.8333, 0.1865], ["N", 0.0, 0.0, 0.1865], ["N", 0.1667, 0.3333, 0.1865], ["N", 0.3333, 0.6667, 0.1865], ["N", 0.3333, 0.1667, 0.1865], ["N", 0.5, 0.5, 0.1865], ["N", 0.6667, 0.8333, 0.1865], ["N", 0.5, 0.0, 0.1865], ["N", 0.6667, 0.3333, 0.1865], ["N", 0.8333, 0.6667, 0.1865], ["N", 0.8333, 0.1667, 0.1865], ["Ga", 0.0, 0.5, 0.2298], ["Ga", 0.1667, 0.8333, 0.2298], ["Ga", 0.0, 0.0, 0.2298], ["Ga", 0.1667, 0.3333, 0.2298], ["Ga", 0.3333, 0.6667, 0.2298], ["Ga", 0.3333, 0.1667, 0.2298], ["Ga", 0.5, 0.5, 0.2298], ["Ga", 0.6667, 0.8333, 0.2298], ["Ga", 0.5, 0.0, 0.2298], ["Ga", 0.6667, 0.3333, 0.2298], ["Ga", 0.8333, 0.6667, 0.2298], ["Ga", 0.8333, 0.1667, 0.2298], ["N", 0.1667, 0.6667, 0.2439], ["N", 0.3333, 1.0, 0.2439], ["N", 0.1667, 0.1667, 0.2439], ["N", 0.3333, 0.5, 0.2439], ["N", 0.5, 0.8333, 0.2439], ["N", 0.5, 0.3333, 0.2439], ["N", 0.6667, 0.6667, 0.2439], ["N", 0.8333, 1.0, 0.2439], ["N", 0.6667, 0.1667, 0.2439], ["N", 0.8333, 0.5, 0.2439], ["N", 0.0, 0.8333, 0.2439], ["N", 1.0, 0.3333, 0.2439], ["H", 0.3333, 1.0, 0.2665], ["H", 0.1667, 0.1667, 0.2665], ["H", 0.3333, 0.5, 0.2665], ["H", 0.5, 0.8333, 0.2665], ["H", 0.6667, 0.6667, 0.2665], ["H", 0.6667, 0.1667, 0.2665], ["H", 0.8333, 0.5, 0.2665], ["H", 0.0, 0.8333, 0.2665], ["H", 1.0, 0.3333, 0.2665], ["O", 0.6426, 0.7964, 0.9589], ["O", 0.618, 0.7354, 0.8248], ["Hf", 0.3965, 0.4037, 0.8718], ["O", 0.0508, 0.4352, 0.7712], ["O", 0.1061, 0.8346, 0.902], ["O", 0.3156, 0.669, 0.6621], ["La", 0.4814, 0.2106, 0.8189], ["O", 0.2284, 0.6387, 0.8967], ["La", 0.3044, 0.831, 0.9316], ["O", 0.2942, 0.6386, 0.9579], ["O", 0.4809, 0.438, 0.8279], ["O", 0.042, 0.0144, 0.8549], ["O", 0.9195, 0.4201, 0.8329], ["La", 0.319, 0.8722, 0.6946], ["O", 0.208, 0.8443, 0.7683], ["O", 0.5241, 0.8532, 0.7144], ["O", 0.1864, 0.8722, 0.6598], ["O", 0.5002, 0.8597, 0.8986], ["O", 0.1772, 0.6479, 0.7163], ["O", 0.184, 0.1205, 0.9088], ["O", 0.4576, 0.4592, 0.9604], ["O", 0.7758, 0.2246, 0.7752], ["O", 0.8144, 0.6477, 0.8395], ["La", 0.5116, 0.6523, 0.7308], ["Hf", 0.6603, 0.5869, 0.8116], ["O", 0.7122, 0.8528, 0.6623], ["O", 0.6904, 0.6725, 0.7707], ["O", 0.4227, 0.8095, 0.8373], ["O", 0.396, 0.0441, 0.9037], ["O", 0.9425, 0.6064, 0.7672], ["La", 0.7593, 0.993, 0.9329], ["O", 0.3516, 0.0871, 0.7247], ["O", 0.5379, 0.6155, 0.8831], ["Hf", 0.2178, 0.0148, 0.8747], ["O", 0.2465, 0.094, 0.7939], ["O", 0.352, 0.1682, 0.9615], ["O", 0.7545, 0.0265, 0.8801], ["La", 0.3011, 0.2751, 0.6965], ["O", 0.6944, 0.3584, 0.6603], ["Hf", 0.8388, 0.3713, 0.9296], ["La", 0.947, 0.193, 0.7454], ["O", 0.0048, 0.4808, 0.6606], ["O", 0.7172, 0.1601, 0.7137], ["O", 0.6661, 0.1361, 0.8392], ["La", 0.5948, 0.2434, 0.7417], ["O", 0.4624, 0.0159, 0.7919], ["Hf", 0.4025, 0.6878, 0.8718], ["La", 0.9154, 0.2228, 0.853], ["Hf", 0.5615, 0.0419, 0.8764], ["O", 0.3517, 0.6505, 0.7661], ["La", 0.795, 0.842, 0.8614], ["O", 0.3079, 0.4727, 0.7134], ["O", 0.7519, 0.6845, 0.7147], ["O", 0.1887, 0.3514, 0.6612], ["Hf", 0.1796, 0.504, 0.6864], ["O", 0.8567, 0.6923, 0.96], ["O", 0.8313, 0.52, 0.9061], ["O", 0.5129, 0.4755, 0.6624], ["O", 0.833, 0.6787, 0.6618], ["Hf", 0.5096, 0.1873, 0.9348], ["O", 0.8139, 0.1626, 0.66], ["O", 0.277, 0.4142, 0.907], ["O", 0.9848, 0.3675, 0.9029], ["O", 0.1508, 0.8551, 0.9623], ["O", 0.3222, 0.2119, 0.8555], ["Hf", 0.8787, 0.7349, 0.7522], ["O", 0.8339, 0.98, 0.7128], ["Hf", 0.1829, 0.0129, 0.7517], ["O", 0.7795, 0.43, 0.7141], ["O", 0.6767, 0.4089, 0.7916], ["Hf", 0.9992, 0.8611, 0.9369], ["Hf", 0.2848, 0.2786, 0.9366], ["O", 0.6724, 0.3501, 0.9581], ["La", 0.9931, 0.6216, 0.8666], ["O", 0.0244, 0.0151, 0.6611], ["Hf", 0.8932, 0.8659, 0.6868], ["Hf", 0.2814, 0.8604, 0.8142], ["La", 0.2581, 0.4794, 0.8037], ["Hf", 0.8712, 0.4182, 0.791], ["O", 0.9796, 0.9146, 0.7767], ["O", 0.9845, 0.0082, 0.9594], ["O", 0.1812, 0.653, 0.8085], ["La", 0.6509, 0.5882, 0.9301], ["O", 0.1339, 0.8433, 0.8422], ["O", 0.0052, 0.347, 0.7089], ["O", 0.5198, 0.9915, 0.6622], ["O", 0.1569, 0.331, 0.9591], ["O", 0.2884, 0.4927, 0.8535], ["Hf", 0.1619, 0.6451, 0.7601], ["Hf", 0.0553, 0.0563, 0.8123], ["O", 0.5245, 0.3973, 0.7184], ["O", 0.5019, 0.0237, 0.9586], ["Hf", 0.1612, 0.4797, 0.9299], ["O", 0.0061, 0.4926, 0.9567], ["O", 0.8317, 0.8259, 0.9114], ["La", 0.6245, 0.9475, 0.8032], ["O", 0.1498, 0.1682, 0.7384], ["O", 0.8254, 0.1993, 0.9584], ["O", 0.4719, 0.3371, 0.9098], ["O", 0.0888, 0.2472, 0.8103], ["Hf", 0.842, 0.3292, 0.6853], ["O", 0.8501, 0.0156, 0.8189], ["Hf", 0.6765, 0.9879, 0.6879], ["O", 0.0266, 0.8666, 0.7214], ["O", 0.6695, 0.1999, 0.9069], ["O", 0.3882, 0.0168, 0.8503], ["Hf", 0.6797, 0.5063, 0.6874]]}, "definitions": "The barrier for holes is the channel's valence edge less the insulator's, and that for electrons is the insulator's conduction edge less the channel's. By our own rule, the glass's valence edge passes over one filled level for every 20 anions, which in oxides usually puts it 0.2 to 0.7 eV under the highest, and with nitrogen can put it further. Its conduction edge passes over up to as many empty levels that are spread over fewer than ten atoms.", "run_times": ["r²SCAN and HSE06 on the channel's crystal (4 atoms): 11 s on 16 vCPUs (Intel Xeon).", "melt, quench and vibrations of the glass with PET-MAD, 6 runs (98 atoms): 1,473 to 1,861 s each on 4 vCPUs (AMD EPYC).", "r²SCAN relaxation of the glass in the DFT code, 6 runs (98 atoms): 194 to 507 s each on 16 vCPUs (AMD EPYC, Intel Xeon).", "levels of the glass in the DFT code, once with HSE06 and twice with dielectric-dependent PBE0, 6 runs (98 atoms): 481 to 1,260 s each on 16 vCPUs (AMD EPYC, Intel Xeon).", "melt and quench of the insulator on the channel with PET-MAD, 10 runs (275 atoms): 713 to 2,012 s each on 16 vCPUs (AMD EPYC, Intel Xeon).", "r²SCAN relaxation of the stack in the DFT code, 10 runs (365 atoms): 446 to 1,000 s each on 16 vCPUs (AMD EPYC, Intel Xeon)."]}